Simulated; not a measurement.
{"formula": "La2AuTe", "space_group": "Cmcm", "property": "Bader charges", "method": {"name": "r²SCAN+rVV10, with Bader's analysis of the density", "program": "our DFT code", "known_error": "In our tests on over 100 crystals, our DFT code's and VASP's mean charges of an element differed by 0.01 e in the median, and by about 0.3 e at most, in perchlorates, where our DFT code's match a calculation with all the electrons."}, "notes": ["A Bader charge is not an oxidation state: in a salt it's usually smaller, and in an alloy it also counts how the atoms share the space.", "Our own script averages the atoms' charges, and gives any maximum of the density on a bond between two like atoms of a non-metal or metalloid to those atoms.", "Electrons between the atoms, as in an electride, count as an atom's unless the density has a maximum there.", "The values leave out spin–orbit coupling."], "values": {"mean_charges_e": {"La": 1.49, "Au": -1.57, "Te": -1.41}, "mean_basin_volumes_Å3": {"La": 24.3, "Au": 33.5, "Te": 40.7}}, "structure": {"cell": {"a": 4.242, "b": 24.281, "c": 4.766}, "sites": [["La", "4c", 0, 0.0587, 0.25], ["La", "4c", 0, 0.3254, 0.25], ["Au", "4c", 0, 0.4576, 0.25], ["Te", "4c", 0, 0.1913, 0.25]], "relaxed_in": "r²SCAN+rVV10", "starting_structure": "a calculated one from the Alexandria database"}, "ground_state": {"method": "r²SCAN+rVV10", "program": "our DFT code", "energy_above_hull_meV_per_atom": 61, "magnetic_order": "none"}, "run_times": {"this_property": ["Our DFT code, r²SCAN+rVV10 single point with Bader charges (8 atoms, 432 k-points): 19 s on 16 vCPUs (Intel Xeon)."]}}